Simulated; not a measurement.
{"property": "hyperfine couplings of a paramagnetic defect, as ESR and ENDOR would see them", "host": "silicon", "formula": "Si", "defect": "Zn on a site of Si next to an interstitial F", "symbol": "Zn_Si–F_i", "charge": 1, "spin_S": "1", "method": "Every coupling is calculated by DFT, and not measured, in the plane-wave PAW program VASP 6.6.1 (a patched build), with the tensors as in Szász, Hornos, Marsman and Gali (Phys. Rev. B 88, 075202). Each is under its method's name: the screened hybrid HSE06; DD-PBE0, an unscreened hybrid with a share of 1/ε∞ = 0.089 of exact exchange (with ε∞ from HSE06 in our DFT code); the meta-GGA r²SCAN; or the GGA PBEsol. With less exact exchange a trapped carrier tends to spread further. The cell has 216 sites, on r²SCAN's lattice from our DFT code, with the Γ point alone, a cutoff of 400 eV and the PAW files F, Si_GW and Zn_GW. The starting structure and the spin came from an earlier search over sites, shapes and spins, in r²SCAN and HSE06 in our DFT code. That state was first relaxed more tightly in HSE06 in that program. HSE06 relaxed it at that spin, aiming at forces under 0.05 eV/Å. Each method was then made self-consistent at that one structure and spin, from HSE06's orbitals. To show the one k-point's error, which is probably smaller in the hybrids, PBEsol was also run on a 2×2×2 Monkhorst–Pack mesh. The contact term includes VASP's perturbative term for the core's polarisation at F, which VASP finds with a GGA's potential in every method. It leaves out the frozen core's polarisation at Si and Zn. No zero-field splitting is given, since this method can't give one for spins on heavier atoms or on separate anions. The calculation is scalar-relativistic, with no spin–orbit coupling, and so has no g shift and no orbital term. It has no vibrations either. Nuclear spins, moments and abundances are from EasySpin's table, after Stone (IAEA INDC(NDS)-0658 and 0650). For Zn the quadrupole moment is from Stone's later table (INDC(NDS)-0833).", "lab_check": "For nuclei other than transition-metal guests' own, the method passed its check against 73 measured couplings of 45 centres: HSE06's median error in a coupling's size was 7%, with 65 within 30%. DD-PBE0's was 7%, r²SCAN's 10% and PBEsol's 19%. HSE06's median error in 16 measured quadrupole couplings' sizes was 8%, and 58 of 71 centres had the point group of their source's model. Signs weren't checked, and many of the measured values were read from abstracts or from others' tables. Another 8 measured centres have no finished calculation.", "known_error": "In tests in HSE06 on a few centres, the largest coupling of the atom with the most spin changed by up to 7% in a cell twice as large (5 centres, in SiC, AlN, Si₃N₄ and HfO₂), by up to 3% with a higher cutoff and finer grids (9 centres), and by under 1% when relaxed further (10). In the first two of those tests, weaker couplings changed by up to 11% and 6%. All of those were at the Γ point. For five more centres in smaller cells of InGaZnO₄, In₂O₃ and ZnO, three of them at a mean-value point, the higher cutoff and finer grids changed none by over 4%. In narrower gaps the spin reaches further, and the errors are larger: for Se⁺ in Si, in PBEsol, 512 sites on a mesh changed the nearest Si's coupling by about 20%, and a weaker one by over a factor of two. Each PAW file was tested on a few small radicals or free ions, against all-electron X2C in PySCF in the same functional, with the coupling's operator by our own code. Each isotope below has VASP's error in a for the worst test with s-like spin, and for the worst with pure p or d spin, whose a comes from polarisation alone, where there was such a test. Those errors are percentages of the all-electron HSE06 value, and a positive one lies on the side away from zero. With p or d spin, much of r²SCAN's and PBEsol's difference from HSE06 in a is this error in the core's treatment, so b and the atoms' spins compare the functionals more fairly. The field gradients weren't tested in that way. Quadrupole couplings of B, Zn, Ga, Ge and In may be somewhat off. Searching 61 defects again, with three times the random moves, found a lower state at 7 of their 183 stable charges (4%).", "definitions": "Couplings are for H = S·A·I, with the state's whole spin S, and include the sign of the isotope's magnetic moment. The isotropic part a is the contact term. The axial part b is half of the dipolar principal value of largest size, so an axial tensor has a + 2b along its axis and a − b across it. At g = 2, 28.0 MHz splits a line by 1 mT. Vzz is the electric field gradient's principal value of largest size, and η is |Vxx − Vyy|/|Vzz|. In the methods other than HSE06, b and Vzz are from the principal values whose axes lie nearest to HSE06's. An atom's spin is the net spin, in electrons, of all the space that is nearer to it than to any other atom, so a vacancy's is shared among its neighbours. The parts by angular momentum are those within its PAW sphere, which misses much of a diffuse orbital and can take in some of a neighbour's. Places are in Å from the defect's middle. They and the axes are in the Cartesian frame of the primitive cell below. A small v is a vacancy.", "notes": ["Another state, with S = 0, was relaxed too, and in HSE06 lies 0.08 eV above this one, which is too close to tell which is the ground state.", "In PBEsol on the mesh a level is partly filled, or a filled one lies above an empty one, so there the state isn't a gapped ground state at this spin.", "In PBEsol the largest coupling of the atom with the most spin differs between the one k-point and the mesh by 25% of the larger, so the other methods' values may be rough too."], "structure_in_HSE06": {"in_words": "One Zn lies 0.94 Å from a 4-fold site of Si, with 1 F at 2.08 Å and 3 Si at 2.42 Å. One F lies between the sites, with 1 Si at 1.64 Å and 1 Zn at 2.08 Å. Those two atoms are 2.08 Å apart.", "atoms_as_element_x_y_z_spin": ["Zn 0.60 0.60 0.60 0.24", "F -0.60 -0.60 -0.60 0.03", "Si -1.55 -1.55 -1.55 0.00", "Si 1.59 1.59 -1.38 0.25", "Si 1.59 -1.38 1.59 0.25", "Si -1.38 1.59 1.59 0.25", "Si -2.75 -2.75 0.04 0.00", "Si 0.04 -2.75 -2.75 0.00", "Si -2.75 0.04 -2.75 0.00", "Si 2.86 2.86 0.08 0.03", "Si 0.08 2.86 2.86 0.03", "Si 2.86 0.08 2.86 0.03"]}, "spin_on_all_atoms_by_element": {"HSE06": {"F": 0.03, "Si": 1.73, "Zn": 0.24}, "DD-PBE0": {"F": 0.02, "Si": 1.78, "Zn": 0.2}, "r²SCAN": {"F": 0.02, "Si": 1.78, "Zn": 0.19}, "PBEsol": {"F": 0.02, "Si": 1.83, "Zn": 0.16}, "PBEsol on the mesh": {"F": 0.03, "Si": 1.78, "Zn": 0.2}}, "isotopes": {"⁶⁷Zn": {"I": "5/2", "γ/2π_MHz/T": 2.669, "Q_barn": 0.122, "natural_abundance_percent": 4.1, "tests_on_radicals": {"with s-like spin": {"all_electron_a_in_HSE06_MHz": 577, "VASP's_error_percent": {"HSE06": -2, "r²SCAN": -1, "PBEsol": 0}}, "VASP's_error_in_b_in_HSE06_percent": 3}}, "¹⁹F": {"I": "1/2", "γ/2π_MHz/T": 40.078, "natural_abundance_percent": 100.0, "tests_on_radicals": {"with s-like spin": {"all_electron_a_in_HSE06_MHz": 999, "VASP's_error_percent": {"HSE06": -1, "r²SCAN": 7, "PBEsol": 0}}, "with pure p spin": {"all_electron_a_in_HSE06_MHz": 153, "VASP's_error_percent": {"HSE06": 32, "r²SCAN": 205, "PBEsol": 59}}, "VASP's_error_in_b_in_HSE06_percent": 1}}, "²⁹Si": {"I": "1/2", "γ/2π_MHz/T": -8.465, "natural_abundance_percent": 4.6832, "tests_on_radicals": {"with s-like spin": {"all_electron_a_in_HSE06_MHz": -416, "VASP's_error_percent": {"HSE06": 1, "r²SCAN": -5, "PBEsol": 2}}, "with pure p spin": {"all_electron_a_in_HSE06_MHz": -145, "VASP's_error_percent": {"HSE06": 3, "r²SCAN": -15, "PBEsol": 8}}, "VASP's_error_in_b_in_HSE06_percent": -1}}}, "about_the_shells": "No symmetry was imposed on the runs. The approximate point group has those of the crystal's operations that keep the nearby atoms within 0.07 Å (0.2 Å in a flexible network, if its bonds match), and the main spins and their couplings within 15%, in HSE06 or on a mesh if one was run. Spins and tensors are averaged over it, since the supercell and its k-point often have less symmetry than the defect. Where they split like nuclei by more than that, the group found is too low. A shell is the nuclei of one element that lie about as far from the defect's middle and whose principal values match within about 5% of the largest, by symmetry or by chance. Its values are their mean, and its place, neighbours and axis are those of one of them. Only the defect's own atoms, those with the most spin and the most strongly coupled are given, and none that lies nearly as close to the defect's image in the next cell. The values are for one frozen structure, whose spin can be gathered on fewer atoms than ESR finds. A real centre that hops or tunnels between like distortions shows their average, and one on another of the host's sites may differ.", "approximate_point_group": "C3v", "shells": [{"nucleus": "⁶⁷Zn", "count": 1, "role": "the defect's own", "place_Å": "0.60 0.60 0.60", "from_the_nearest_atom_with_the_most_spin_Å": 2.42, "neighbours": "1 F at 2.08 Å and 3 Si at 2.42 Å", "spin_on_each_atom": {"HSE06": 0.238, "DD-PBE0": 0.2, "r²SCAN": 0.194, "PBEsol": 0.156, "PBEsol on the mesh": 0.195}, "spin_in_its_sphere_in_HSE06": {"s": -0.013, "p": 0.135, "d": 0.01}, "isotropic_a_MHz": {"HSE06": -39.4, "DD-PBE0": -24.4, "r²SCAN": -24.1, "PBEsol": -8.94, "PBEsol on the mesh": -12.9}, "axial_b_MHz": {"HSE06": -6.31, "DD-PBE0": -5.3, "r²SCAN": -5.17, "PBEsol": -4.06, "PBEsol on the mesh": -5.05}, "principal_values_in_HSE06_MHz": [-52.0, -33.1, -33.1], "axis_of_b_in_HSE06": "0.58 0.58 0.58", "quadrupole_coupling_eQVzz/h_MHz": {"HSE06": 22.2, "DD-PBE0": 23.9, "r²SCAN": 25.1, "PBEsol": 25.8, "PBEsol on the mesh": 22.9}, "η_in_HSE06": 0.0}, {"nucleus": "¹⁹F", "count": 1, "role": "the defect's own", "place_Å": "-0.60 -0.60 -0.60", "from_the_nearest_atom_with_the_most_spin_Å": 3.19, "neighbours": "1 Si at 1.64 Å and 1 Zn at 2.08 Å", "spin_on_each_atom": {"HSE06": 0.03, "DD-PBE0": 0.024, "r²SCAN": 0.024, "PBEsol": 0.018, "PBEsol on the mesh": 0.026}, "spin_in_its_sphere_in_HSE06": {"p": 0.009}, "isotropic_a_MHz": {"HSE06": -11.6, "DD-PBE0": -7.13, "r²SCAN": 3.34, "PBEsol": -4.84, "PBEsol on the mesh": -1.46}, "core's_part_of_a_in_HSE06_MHz": -7.57, "axial_b_MHz": {"HSE06": -3.6, "DD-PBE0": -2.59, "r²SCAN": -2.34, "PBEsol": -1.5, "PBEsol on the mesh": -3.84}, "principal_values_in_HSE06_MHz": [-18.8, -8.0, -8.0], "axis_of_b_in_HSE06": "0.58 0.58 0.58"}, {"nucleus": "²⁹Si", "count": 3, "role": "the one with the most spin in HSE06", "place_Å": "-1.38 1.59 1.59", "neighbours": "3 Si at 2.32 to 2.34 Å and 1 Zn at 2.42 Å", "spin_on_each_atom": {"HSE06": 0.25, "DD-PBE0": 0.203, "r²SCAN": 0.198, "PBEsol": 0.15, "PBEsol on the mesh": 0.188}, "spin_in_its_sphere_in_HSE06": {"s": 0.007, "p": 0.105, "d": 0.004}, "isotropic_a_MHz": {"HSE06": -22.1, "DD-PBE0": -16.1, "r²SCAN": -24.1, "PBEsol": -13.9, "PBEsol on the mesh": -19.5}, "axial_b_MHz": {"HSE06": -16.8, "DD-PBE0": -13.4, "r²SCAN": -13.1, "PBEsol": -9.49, "PBEsol on the mesh": -12.1}, "principal_values_in_HSE06_MHz": [-55.7, -5.95, -4.8], "axis_of_b_in_HSE06": "0.60 -0.56 -0.56"}, {"nucleus": "²⁹Si", "count": 3, "place_Å": "4.20 -1.31 4.20", "from_the_nearest_atom_with_the_most_spin_Å": 3.69, "neighbours": "4 Si at 2.34 to 2.36 Å", "spin_on_each_atom": {"HSE06": 0.039, "DD-PBE0": 0.036, "r²SCAN": 0.036, "PBEsol": 0.032, "PBEsol on the mesh": 0.037}, "spin_in_its_sphere_in_HSE06": {"s": 0.002, "p": 0.017, "d": 0.001}, "isotropic_a_MHz": {"HSE06": -6.97, "DD-PBE0": -5.83, "r²SCAN": -7.94, "PBEsol": -5.26, "PBEsol on the mesh": -7.02}, "axial_b_MHz": {"HSE06": -2.88, "DD-PBE0": -2.61, "r²SCAN": -2.59, "PBEsol": -2.13, "PBEsol on the mesh": -2.54}, "principal_values_in_HSE06_MHz": [-12.7, -4.26, -3.92], "axis_of_b_in_HSE06": "0.59 -0.56 0.59"}, {"nucleus": "²⁹Si", "count": 6, "place_Å": "4.15 -4.03 1.42", "from_the_nearest_atom_with_the_most_spin_Å": 3.69, "neighbours": "4 Si at 2.36 to 2.37 Å", "spin_on_each_atom": {"HSE06": 0.028, "DD-PBE0": 0.026, "r²SCAN": 0.026, "PBEsol": 0.024, "PBEsol on the mesh": 0.026}, "spin_in_its_sphere_in_HSE06": {"s": 0.001, "p": 0.012, "d": 0.001}, "isotropic_a_MHz": {"HSE06": -4.19, "DD-PBE0": -3.31, "r²SCAN": -5.18, "PBEsol": -2.98, "PBEsol on the mesh": -4.76}, "axial_b_MHz": {"HSE06": -2.0, "DD-PBE0": -1.83, "r²SCAN": -1.82, "PBEsol": -1.5, "PBEsol on the mesh": -1.66}, "principal_values_in_HSE06_MHz": [-8.2, -2.25, -2.13], "axis_of_b_in_HSE06": "-0.62 0.63 -0.46"}, {"nucleus": "²⁹Si", "count": 3, "place_Å": "5.53 5.53 0.07", "from_the_nearest_atom_with_the_most_spin_Å": 5.77, "neighbours": "4 Si at 2.34 to 2.36 Å", "spin_on_each_atom": {"HSE06": 0.013, "DD-PBE0": 0.013, "r²SCAN": 0.012, "PBEsol": 0.012, "PBEsol on the mesh": 0.015}, "spin_in_its_sphere_in_HSE06": {"s": 0.001, "p": 0.005, "d": 0.001}, "isotropic_a_MHz": {"HSE06": -2.88, "DD-PBE0": -2.48, "r²SCAN": -2.98, "PBEsol": -2.37, "PBEsol on the mesh": -3.08}, "axial_b_MHz": {"HSE06": -0.91, "DD-PBE0": -0.81, "r²SCAN": -0.8, "PBEsol": -0.66, "PBEsol on the mesh": -0.91}, "principal_values_in_HSE06_MHz": [-4.71, -2.09, -1.85], "axis_of_b_in_HSE06": "0.67 0.67 0.33"}, {"nucleus": "²⁹Si", "count": 6, "place_Å": "-5.39 5.51 0.06", "from_the_nearest_atom_with_the_most_spin_Å": 5.81, "neighbours": "4 Si at 2.35 to 2.36 Å", "spin_on_each_atom": {"HSE06": 0.013, "DD-PBE0": 0.014, "r²SCAN": 0.014, "PBEsol": 0.014, "PBEsol on the mesh": 0.013}, "spin_in_its_sphere_in_HSE06": {"s": 0.001, "p": 0.006, "d": 0.001}, "isotropic_a_MHz": {"HSE06": -1.8, "DD-PBE0": -1.51, "r²SCAN": -2.46, "PBEsol": -1.62, "PBEsol on the mesh": -3.24}, "axial_b_MHz": {"HSE06": -1.04, "DD-PBE0": -1.06, "r²SCAN": -1.08, "PBEsol": -1.0, "PBEsol on the mesh": -0.77}, "principal_values_in_HSE06_MHz": [-3.88, -0.84, -0.68], "axis_of_b_in_HSE06": "0.69 -0.68 0.26"}, {"nucleus": "²⁹Si", "count": 6, "place_Å": "0.05 -2.67 2.79", "from_the_nearest_atom_with_the_most_spin_Å": 2.34, "neighbours": "4 Si at 2.34 to 2.37 Å", "spin_on_each_atom": {"HSE06": 0.026, "DD-PBE0": 0.027, "r²SCAN": 0.025, "PBEsol": 0.027, "PBEsol on the mesh": 0.028}, "spin_in_its_sphere_in_HSE06": {"p": 0.009, "d": 0.003}, "isotropic_a_MHz": {"HSE06": 1.61, "DD-PBE0": 1.03, "r²SCAN": -1.13, "PBEsol": -0.18, "PBEsol on the mesh": -1.08}, "axial_b_MHz": {"HSE06": -1.55, "DD-PBE0": -1.48, "r²SCAN": -1.46, "PBEsol": -1.3, "PBEsol on the mesh": -1.24}, "principal_values_in_HSE06_MHz": [3.45, 2.88, -1.49], "axis_of_b_in_HSE06": "0.17 0.71 -0.68"}], "agreement_between_methods": {"about": "Each is against HSE06. The overlap is 1 − Σ|s − s′|/Σ(|s| + |s′|) over all atoms, and is 1 where their spins are the same. The counts and the mean are over the shells above that have a principal value of 5 MHz or more in HSE06, and the mean is of the changes' sizes, in the principal value whose axis lies nearest to that of HSE06's largest.", "DD-PBE0": {"overlap_of_the_atoms'_spins": 0.9, "shells_with_the_same_sign_of_a": "5 of 5", "same_strongest_shell": true, "mean_change_in_the_largest_principal_value_percent": 24}, "r²SCAN": {"overlap_of_the_atoms'_spins": 0.88, "shells_with_the_same_sign_of_a": "4 of 5", "same_strongest_shell": true, "mean_change_in_the_largest_principal_value_percent": 29}, "PBEsol": {"overlap_of_the_atoms'_spins": 0.77, "shells_with_the_same_sign_of_a": "5 of 5", "same_strongest_shell": true, "mean_change_in_the_largest_principal_value_percent": 44}}, "host_crystal": {"space_group": "Fd-3m", "primitive_cell_Å": ["0.0000 2.7221 -2.7221", "-2.7221 -2.7221 0.0000", "0.0000 2.7221 2.7221"], "supercell_matrix": [[-3, -6, -3], [-3, 0, 3], [-3, 0, -3]], "nearest_image_Å": 16.3}, "run_times": ["a rough start in PBEsol or PBEsol+U, an HSE06 relaxation, and the couplings in HSE06 and then in the three other methods, and in PBEsol on a mesh, in VASP (217 atoms): 7,367 s on 32 vCPUs (AMD EPYC).", "a rough start in PBEsol or PBEsol+U and an HSE06 relaxation of the other state, in VASP (217 atoms): 4,537 s on 32 vCPUs (Intel Xeon)."]}